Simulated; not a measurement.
{"material": "amorphous Si₇₆N₂₄ at 2.463 g/cm³", "family": "covalent amorphous films", "design": {"base": "Si", "second": "N", "second_percent": 24, "third": null, "third_percent": 0, "fourth": null, "fourth_percent": 0, "packing": 97}, "nominal_atomic_percent": {"N": 24.0, "Si": 76.0}, "method": "Learned potentials (NEPs) cooled 6 melts of about 100 atoms (starting temperature 2700 to 3400 K) at 4.8 to 21 K/ps, at the design's density. Of several coolings of each, the amorphous one of lowest energy was annealed by the learned potential PET-MAD. The amorphous ones were 6 from NEP89. r²SCAN+rVV10 then relaxed each glass's atoms at 0 K. Springs hindered gas molecules from forming while it was hot, and where there is Si they also hinder any O from bonding to C or H. The density is an input. So fast a quench leaves far more dangling bonds than a real film has, and the composition may really crystallise or unmix. VASP then calculated the cells in r²SCAN+rVV10 at one k-point, without spin. A cell counts as relaxed if no force is over 0.15 eV/Å. A learned potential proposes how the ions follow a strain or a field, and directions in which it slides are pinned. That can leave one cell's modulus a fifth too high. The moduli are Voigt's averages, an upper bound. Neighbours are counted within 0.4 Å of the sum of their covalent radii but not across four-membered rings, and their means are over the atoms other than hydrogen. The mean bond length averages each kind of bond's median, and leaves out bonds to hydrogen. The formation energy is from the elements' crystals and molecules, whose runs had their own cutoff and k-meshes, with no correction. The electrons' responses are plain r²SCAN's. The spectrum is of independent electrons on a finer mesh, with the empty bands raised by HSE06's shift. The index is at 633 nm, from ε∞ in a finite field, with that spectrum's dispersion. A defect's absorption can pull a cell's index below √ε∞.", "check_against_measurements": {"summary": "Against measurements on deposited films, at their measured densities, this method's mean error, and its root-mean-square error in a change, were: Young's modulus 15% high and 31% (9 cases, and 4 with no value); index 31% high and 76% (10 cases, and 7 with no value); dielectric constant κ 4% low and 23% (13 cases, and 1 with no value). Over amorphous materials of all sorts, they were 1% high and 2% for 50 bond lengths, and 1% high and 13% for 53 coordination numbers. The index did no better than predicting no change. No formation energy or thermal conductivity was compared.", "properties": {"Young's modulus": {"bar": "missed, with an error in a change of 31%, against a bar of 22% and 143% for predicting no change", "least_change_taken_as_resolved": "37%"}, "dielectric constant κ": {"bar": "missed, with an error in a change of 23%, against a bar of 15% and 40% for predicting no change", "least_change_taken_as_resolved": "27%"}, "mean bond length": {"bar": "missed, with an error in a change of 2.7% among films, against a bar of 2% and 22% for predicting no change", "least_change_taken_as_resolved": "4%"}, "mean coordination number": {"bar": "missed, with an error in a change of 13% (15% among films), against a bar of 10% and 69% for predicting no change", "least_change_taken_as_resolved": "17%"}}, "failed": {"refractive index": "an error in a change of 76%, against a bar of 3.5% and 18% for predicting no change"}}, "density_g_per_cm3": {"mean": 2.463, "standard_error": 0.0, "cells": 6}, "youngs_modulus_gpa": {"mean": 144.74, "standard_error": 2.707, "cells": 6}, "refractive_index": {"mean": 3.666, "standard_error": 0.012, "cells": 2}, "static_dielectric_constant": {"mean": 13.316, "standard_error": 0.941, "cells": 2}, "mean_coordination": {"mean": 3.733, "standard_error": 0.008, "cells": 6}, "mean_bond_length_angstrom": {"mean": 2.128, "standard_error": 0.002, "cells": 6}, "formation_energy_ev_per_atom": {"mean": -0.238, "standard_error": 0.006, "cells": 6}, "pressure_gpa": {"mean": -1.148, "standard_error": 0.509, "cells": 6}, "reuss_lower_bound_on_youngs_modulus_gpa": 142.375, "neighbours": {"N": {"Si": {"number": 3.007, "median_distance_angstrom": 1.757}}, "Si": {"N": {"number": 0.95, "median_distance_angstrom": 1.757}, "Si": {"number": 3.013, "median_distance_angstrom": 2.362}}}, "notes_on_the_results": {"remarks": ["Cell 2 gave no response to a field. Its gap in r²SCAN is under 0.25 eV, which is too narrow for a finite field.", "Cell 4 gave no response to a field. Its gap in r²SCAN is under 0.25 eV, which is too narrow for a finite field.", "HSE06's highest filled and lowest empty levels at Γ, which may be a defect's, lie 1.00, 0.30, 1.50, 0.65 eV apart in the cells. It puts the six levels on each side of the gap 0.40 eV further apart, on average, than r²SCAN does.", "The cells' own indices are 3.679, 3.655.", "These cells' mean spectrum absorbs at the index's wavelength (α is about 100,000 cm⁻¹), so that figure is the real part."]}, "run_times": ["melt and quenches on learned NEPs in LAMMPS, and an anneal on PET-MAD-S 1.6, 6 runs (100 atoms): 4,348 to 5,215 s each on 4 vCPUs (AMD EPYC).", "r²SCAN+rVV10 relaxation in VASP, 6 runs (100 atoms): 328 to 1,370 s each on 16 vCPUs (AMD EPYC).", "r²SCAN response to a field in VASP, 2 runs (100 atoms): 1,369 to 2,099 s each on 16 vCPUs (AMD EPYC).", "r²SCAN+rVV10 force constants in VASP, 2 runs (100 atoms): 453 to 658 s each on 16 vCPUs (AMD EPYC, Intel Xeon).", "r²SCAN+rVV10 elastic constants in VASP, 6 runs (100 atoms): 858 to 1,195 s each on 16 vCPUs (AMD EPYC, Intel Xeon).", "HSE06 levels in VASP, 4 runs (100 atoms): 114 to 161 s each on 16 vCPUs (AMD EPYC, Intel Xeon).", "r²SCAN optical spectrum in VASP, 4 runs (100 atoms): 424 to 1,062 s each on 16 vCPUs (AMD EPYC).", "r²SCAN response to a field in VASP, with no result, 2 runs: 55 to 114 s each on 16 vCPUs (AMD EPYC)."]}